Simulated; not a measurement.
{"title": "Sb (second layer) + Si (top layer) → Sb (top layer) + Si (second layer), on Si(001)-2×1, strained by −1.5% in its plane", "sort": "direct exchange between the top two layers", "process": "epitaxy on Si from the vapour, or its doping, pretreatment or contamination", "equation": "Sb (second layer) + Si (top layer) → Sb (top layer) + Si (second layer)", "surface": "Si(001)-2×1, strained by −1.5% in its plane: rows of dimers, eight to a cell. It is clean.", "series": [{"series": "direct exchange between the top two layers, as the dopant changes (crystal: Si; face: (001)-2×1; cover: none; strain: strained by −1.5% in its plane)", "what_changes": "the dopant", "here": "Sb"}, {"series": "direct exchange between the top two layers, as the strain changes (dopant: Sb; crystal: Si; face: (001)-2×1; cover: none)", "what_changes": "the strain", "here": "strained by −1.5% in its plane"}], "method": {"slab": "The slab has 7 atomic layers, and was built, before its strain, at the bulk's r²SCAN+rVV10 lattice constants. Its lowest two layers are held, as is the underside's ending of H. The top's reconstruction and cover were chosen, and weren't tested against others. For this record DFT relaxed all but the 64 held atoms of the slab's 144 (Si₁₁₁SbH₃₂), in a periodic cell of 15.14 by 15.14 Å at 90° (2.29 nm²) that is 22.5 Å high.", "dft": "Plane-wave PAW DFT in our DFT code, with a cutoff of 510 eV (around which the plane waves fade out), the single k-point (0.25, 0.25), Gaussian smearing of 0.02 eV and a dipole correction. Structures were converged on r²SCAN+rVV10's own forces, to 0.03 eV/Å unless a doubt says otherwise, by our optimiser, in which a learned potential only chooses the next point. Each energy is then a single point with a search for lower electronic states, magnetic ones included. The values in HSE06-D3(BJ), rev-vdW-DF2 and RPBE are such single points on r²SCAN+rVV10's structures, and not those methods' own minima or saddles. RPBE has no dispersion term, so can put a state that dispersion binds, as it does a large adsorbed molecule, far too high.", "search": "Paths were searched with the potential PET-MAD (PET-MAD-S 1.6, learned from r²SCAN without spin), with D3(BJ) added. It relaxed 32 chains of images to 2 given ends, and found 32 paths, repeats included. 3 of the lowest paths were then tried in DFT. The record gives one that runs downhill from the gas if there is one, and otherwise the lowest, preferring those without side reactions. Each saddle has a negative curvature in DFT, and was followed down on both sides. A lower path, or another reaction altogether, may exist.", "zero_point_terms": "They are harmonic, from the vibrations of 7 atoms at and around the reacting bonds, with all the others held. Each is for r²SCAN+rVV10's own states, and needn't suit a method whose value is between others.", "warnings": "The optimiser's points go through the program's interface for dynamics, which can warn of a trajectory's energy whenever the search jumps to an unrelated structure. A real change of electronic state at a given structure shows against its single point, and is then listed as a doubt."}, "known_errors": ["This sort of step hasn't been checked against measurements. Where 17 of our saddles' energies from the gas were set against experiments, mostly for small molecules on silicon and metals, r²SCAN+rVV10 was off by 0.38 eV on average (70% of their mean size), and too low in 16. On the same structures the error was 0.30 eV (55%) in rev-vdW-DF2, 0.28 eV (51%) in RPBE.", "In 94 random steps of this kind, a second search with two to four times the tries found a path more than 0.1 eV lower, or one with no barrier, in 6, where barriers averaged 1.0 eV. Six slower ones hadn't ended, and neither search can find a mechanism that wasn't among its routes.", "On our structures, mostly of non-metals, VASP's single points repeated 133 of r²SCAN+rVV10's barriers to 0.008 eV on average (1% of their mean size), and 159 reaction energies to 0.012 eV (1%). A finer k-mesh moved such values by under 0.01 eV on average (under 1%), and by 0.17 eV at most.", "Energies are electronic ones, extrapolated to no smearing, with no zero-point, thermal or entropy terms and no spin–orbit coupling. They hold for this slab and coverage, and the slab's size wasn't varied for this case."], "reacting_bonds": {"site_and_mechanism": "the two bonded atoms swap places directly, with no adatom or vacancy to help"}, "outcome": "4 saddles were found on the path.", "values": [{"quantity": "barrier", "definition": "The energy of saddle 2 less that of the surface before the step. It's the path's largest rise from a minimum to a later saddle.", "eV": {"r²SCAN+rVV10": 0.65, "HSE06-D3(BJ)": 0.87, "rev-vdW-DF2": 0.49, "RPBE": 0.52}, "agreement": "The slab's 3 methods with dispersion span 0.38 eV, or 58% of r²SCAN+rVV10's value.", "zero_point_term_to_add_eV": {"r²SCAN+rVV10": -0.03}}, {"quantity": "reverse barrier", "definition": "The energy of saddle 2 less that of the path's end. It's the largest such rise on the way back from the path's end.", "eV": {"r²SCAN+rVV10": 1.96, "HSE06-D3(BJ)": 2.07, "rev-vdW-DF2": 1.7, "RPBE": 1.75}, "agreement": "The slab's 3 methods with dispersion span 0.37 eV, or 19% of r²SCAN+rVV10's value.", "zero_point_term_to_add_eV": {"r²SCAN+rVV10": -0.05}}, {"quantity": "reaction energy", "definition": "The energy of the path's end less that of the surface before the step. It's negative where the step releases energy. The product is the minimum in which this path ends, and may not be the lowest.", "eV": {"r²SCAN+rVV10": -1.31, "HSE06-D3(BJ)": -1.2, "rev-vdW-DF2": -1.21, "RPBE": -1.23}, "agreement": "The slab's 3 methods with dispersion agree on the sign, and span 0.11 eV, or 8% of r²SCAN+rVV10's value. RPBE, without dispersion, has the same sign as r²SCAN+rVV10.", "zero_point_term_to_add_eV": {"r²SCAN+rVV10": 0.01}}], "rate_constants": {"about": "log₁₀ of rates in s⁻¹ over one saddle at one site, by harmonic transition-state theory. Each takes its method's energies, and r²SCAN+rVV10's quantum vibrations of the atoms that the zero-point terms cover, with those under 50 cm⁻¹ raised to that. The spread is that of the methods with dispersion. It isn't the whole error, since tunnelling, other paths, anharmonic motion and the other atoms' entropy are left out. None is given where a barrier is too low for the theory, or from a molecule that the method binds by under 3kT. They haven't been checked against measurements, and aren't rates of growth or etching.", "tables": [{"of": "From the surface before the step over saddle 2.", "rates": [{"celsius": 400, "log10_per_second": {"r²SCAN+rVV10": 8.4, "HSE06-D3(BJ)": 6.8, "rev-vdW-DF2": 9.6, "RPBE": 9.4}, "spread_in_decades": 2.8}, {"celsius": 600, "log10_per_second": {"r²SCAN+rVV10": 9.6, "HSE06-D3(BJ)": 8.3, "rev-vdW-DF2": 10.5, "RPBE": 10.3}, "spread_in_decades": 2.2}, {"celsius": 800, "log10_per_second": {"r²SCAN+rVV10": 10.3, "HSE06-D3(BJ)": 9.2, "rev-vdW-DF2": 11.0, "RPBE": 10.9}, "spread_in_decades": 1.8}, {"celsius": 1000, "log10_per_second": {"r²SCAN+rVV10": 10.7, "HSE06-D3(BJ)": 9.9, "rev-vdW-DF2": 11.4, "RPBE": 11.2}, "spread_in_decades": 1.5}]}, {"of": "Backwards from the path's end over saddle 2.", "rates": [{"celsius": 400, "log10_per_second": {"r²SCAN+rVV10": -1.0, "HSE06-D3(BJ)": -1.8, "rev-vdW-DF2": 0.9, "RPBE": 0.6}, "spread_in_decades": 2.7}, {"celsius": 600, "log10_per_second": {"r²SCAN+rVV10": 2.3, "HSE06-D3(BJ)": 1.7, "rev-vdW-DF2": 3.8, "RPBE": 3.6}, "spread_in_decades": 2.1}, {"celsius": 800, "log10_per_second": {"r²SCAN+rVV10": 4.4, "HSE06-D3(BJ)": 3.9, "rev-vdW-DF2": 5.7, "RPBE": 5.4}, "spread_in_decades": 1.8}, {"celsius": 1000, "log10_per_second": {"r²SCAN+rVV10": 5.9, "HSE06-D3(BJ)": 5.5, "rev-vdW-DF2": 6.9, "RPBE": 6.7}, "spread_in_decades": 1.4}]}]}, "notes": ["HSE06-D3(BJ)'s values are less sure, since the program warned of the surface before the step, saddle 1, saddle 2, saddle 3, saddle 4 and the path's end (dispersion reference change, gap may close)."], "states": {"about": "All of these are r²SCAN+rVV10's, unless a key names another method. An atom's number is its place in the cell, and a bonded neighbour is any atom within about 1.3 times the sum of the covalent radii, which at a saddle can be a mere contact. Energies count from the surface before the step, with any arriving gas far away. An imaginary wavenumber is from DFT's curvature along a direction that the optimiser's model gave, so its size is a lower limit. Bader's charges are left out where their basins were doubtful, and on a slab with covalent bonds between like atoms, where their signs can mislead. Löwdin's are on another scale, and are too positive by the electrons that their orbitals miss, as their mean shows. Atoms' moments are Hirshfeld's. A slab's gap and edges are those of the whole thin slab at its k-points, surface states and underside included, so they aren't the material's own. Those points omit Γ, so they can overstate even the slab's gap, and serve only to compare states. The dipole is the whole cell's, and is positive where its positive end is on top.", "in_order": [{"state": "the surface before the step", "is": "a minimum", "energy_eV": 0.0, "bonded_neighbours_Å": {"Sb23": "Si11 2.55, Si39 2.58, Si38 2.59, Si7 2.62", "Si11": "Si27 2.30, Si12 2.31, Sb23 2.55"}, "loewdin_charges_e": {"Sb23": 0.32, "Si11": 0.21, "mean of all atoms": 0.04}, "moments_muB": {"cell": 1.0, "Si8": 0.54}, "gap_eV": {"r²SCAN+rVV10": 0.41, "HSE06-D3(BJ)": 0.7}, "band_edges_from_the_vacuum_eV": {"r²SCAN+rVV10": {"highest_filled": -5.08, "lowest_empty": -4.67}, "HSE06-D3(BJ)": {"highest_filled": -5.16, "lowest_empty": -4.46}}, "dipole_e_Å": -0.37}, {"state": "the path's start", "is": "a minimum", "energy_eV": 0.0}, {"state": "saddle 1", "is": "a saddle", "energy_eV": 0.58, "imaginary_wavenumber_per_cm": 214, "bonded_neighbours_Å": {"Sb23": "Si11 2.52, Si7 2.60, Si38 2.63, Si39 3.05", "Si11": "Si27 2.34, Si12 2.35, Si39 2.63, Sb23 2.52"}, "loewdin_charges_e": {"Sb23": 0.28, "Si11": 0.15, "mean of all atoms": 0.04}, "moments_muB": {"cell": 1.0, "Sb23": 0.2}, "gap_eV": {"r²SCAN+rVV10": 0.1, "HSE06-D3(BJ)": 0.34}, "dipole_e_Å": -0.35, "other_bonds_since_the_reactants": "Si11–Si39 formed"}, {"state": "intermediate 1", "is": "a minimum", "energy_eV": 0.42, "other_bonds_since_the_reactants": "Si11–Si39 formed, and Sb23–Si39 parted"}, {"state": "intermediate 2", "is": "a minimum", "energy_eV": 0.13, "other_bonds_since_the_reactants": "Si11–Si39 formed, and Sb23–Si39 parted"}, {"state": "saddle 2", "is": "a saddle", "energy_eV": 0.65, "imaginary_wavenumber_per_cm": 87, "bonded_neighbours_Å": {"Sb23": "Si7 2.48, Si11 2.56, Si38 3.13", "Si11": "Si39 2.40, Si27 2.43, Si38 2.57, Si12 2.78, Sb23 2.56"}, "loewdin_charges_e": {"Sb23": 0.16, "Si11": 0.05, "mean of all atoms": 0.04}, "moments_muB": {"cell": 1.0, "Sb23": 0.27, "Si8": 0.21, "Si12": 0.21}, "gap_eV": {"r²SCAN+rVV10": 0.44, "HSE06-D3(BJ)": 0.64}, "dipole_e_Å": -0.21, "other_bonds_since_the_reactants": "Si11–Si38 and Si11–Si39 formed, and Sb23–Si39 parted"}, {"state": "intermediate 3", "is": "a minimum", "energy_eV": 0.29, "other_bonds_since_the_reactants": "Si11–Si38, Si11–Si39, Si12–Sb23 and Si12–Si39 formed, and Sb23–Si38 and Sb23–Si39 parted"}, {"state": "saddle 3", "is": "a saddle", "energy_eV": 0.33, "imaginary_wavenumber_per_cm": 164, "bonded_neighbours_Å": {"Sb23": "Si11 2.58, Si7 2.64, Si12 2.67", "Si11": "Si39 2.42, Si38 2.42, Si27 2.47, Sb23 2.58"}, "loewdin_charges_e": {"Sb23": 0.2, "Si11": 0.06, "mean of all atoms": 0.04}, "moments_muB": {"cell": 1.0, "Si12": 0.29, "Si8": 0.15, "Si7": 0.11}, "gap_eV": {"r²SCAN+rVV10": 0.36, "HSE06-D3(BJ)": 0.59}, "dipole_e_Å": -0.15, "other_bonds_since_the_reactants": "Si11–Si38, Si11–Si39 and Si12–Sb23 formed, and Si11–Si12, Sb23–Si38 and Sb23–Si39 parted"}, {"state": "intermediate 4", "is": "a minimum", "energy_eV": 0.13, "other_bonds_since_the_reactants": "Si11–Si38, Si11–Si39 and Si12–Sb23 formed, and Si11–Si12, Sb23–Si38 and Sb23–Si39 parted"}, {"state": "saddle 4", "is": "a saddle", "energy_eV": 0.49, "imaginary_wavenumber_per_cm": 123, "bonded_neighbours_Å": {"Sb23": "Si11 2.60, Si7 2.68, Si12 2.77", "Si11": "Si39 2.34, Si38 2.37, Si7 2.53, Sb23 2.60"}, "loewdin_charges_e": {"Sb23": 0.21, "Si11": 0.0, "mean of all atoms": 0.04}, "moments_muB": {"cell": 1.0, "Si3": 0.18, "Si27": 0.16}, "gap_eV": {"r²SCAN+rVV10": 0.3, "HSE06-D3(BJ)": 0.51}, "dipole_e_Å": -0.2, "other_bonds_since_the_reactants": "Si7–Si11, Si11–Si38, Si11–Si39 and Si12–Sb23 formed, and Si11–Si12, Si11–Si27, Sb23–Si38 and Sb23–Si39 parted"}, {"state": "the path's end", "is": "a minimum", "energy_eV": -1.31, "bonded_neighbours_Å": {"Sb23": "Si27 2.60, Si11 2.60, Si12 2.64", "Si11": "Si39 2.33, Si38 2.36, Si7 2.37, Sb23 2.60"}, "loewdin_charges_e": {"Sb23": 0.14, "Si11": 0.05, "mean of all atoms": 0.04}, "moments_muB": {"cell": 1.0, "Si12": 0.57}, "gap_eV": {"r²SCAN+rVV10": 0.75, "HSE06-D3(BJ)": 1.1}, "dipole_e_Å": -0.27, "other_bonds_since_the_reactants": "Si7–Si11, Si11–Si38, Si11–Si39, Si12–Sb23 and Sb23–Si27 formed, and Si7–Sb23, Si11–Si12, Si11–Si27, Sb23–Si38 and Sb23–Si39 parted"}]}, "structures": {"about": "Positions in Å of the reacting groups and the atoms that hold them, with the vacuum along +z. The slab is periodic in its plane, so two bonded atoms may be printed a cell apart. The minima and saddles are r²SCAN+rVV10's.", "the path's start": "Si7 8.28 3.59 15.63; Si11 8.70 7.75 14.70; Si12 10.90 7.58 15.38; Sb23 7.63 5.55 14.01; Si27 7.68 9.65 13.91; Si38 5.53 5.69 12.52; Si39 9.58 5.66 12.31", "saddle 1": "Si7 8.36 3.36 15.63; Si11 8.73 7.44 14.45; Si12 10.86 7.58 15.45; Sb23 7.22 5.43 14.54; Si27 7.72 9.44 13.79; Si38 5.55 5.64 12.52; Si39 9.44 5.84 12.49", "saddle 2": "Si7 8.39 3.47 15.21; Si11 7.79 6.74 13.92; Si12 10.26 7.48 14.97; Sb23 6.64 5.19 15.61; Si27 7.61 9.16 13.72; Si38 5.77 5.79 12.66; Si39 9.48 5.79 12.52", "saddle 3": "Si7 9.03 3.93 14.94; Si11 7.64 6.76 13.78; Si12 10.45 7.21 14.90; Sb23 8.35 6.16 16.19; Si27 7.58 9.23 13.66; Si38 5.71 5.84 12.65; Si39 9.44 5.76 12.51", "saddle 4": "Si7 8.37 4.13 14.89; Si11 7.72 6.28 13.72; Si12 11.10 7.30 15.51; Sb23 8.55 6.47 16.18; Si27 7.64 9.27 13.73; Si38 5.69 5.74 12.61; Si39 9.53 5.79 12.32", "the path's end": "Si7 8.10 3.78 15.35; Si11 7.68 5.59 13.88; Si12 10.62 7.57 15.08; Sb23 8.02 7.57 15.53; Si27 7.68 9.55 13.88; Si38 5.68 5.67 12.62; Si39 9.43 5.70 12.35"}, "run_times": ["r²SCAN+rVV10 relaxation in our DFT code, with the learned potential PET-MAD choosing the steps, 5 runs (144 atoms): 205 to 518 s each on 16 vCPUs (AMD EPYC).", "r²SCAN+rVV10 single point in our DFT code, with a search for lower electronic states, 15 runs (144 atoms): 119 to 404 s each on 16 vCPUs (AMD EPYC).", "search for the step's paths with the learned potential PET-MAD and D3(BJ) (144 atoms): 4,925 s on 16 vCPUs (AMD EPYC).", "r²SCAN+rVV10 search for saddles and their ends in our DFT code, with the learned potential PET-MAD choosing the steps (144 atoms): 8,121 s on 16 vCPUs (AMD EPYC).", "rev-vdW-DF2 single point in our DFT code, with a search for lower electronic states (144 atoms): 120 s on 16 vCPUs (AMD EPYC).", "RPBE single point in our DFT code, with a search for lower electronic states (144 atoms): 100 s on 16 vCPUs (AMD EPYC).", "HSE06-D3(BJ) single point in our DFT code, with a search for lower electronic states (144 atoms): 23 s on one H200.", "rev-vdW-DF2 single points on 5 structures in our DFT code, with a search for lower electronic states (144 atoms): 866 s on 16 vCPUs (AMD EPYC).", "RPBE single points on 5 structures in our DFT code, with a search for lower electronic states (144 atoms): 760 s on 16 vCPUs (AMD EPYC).", "HSE06-D3(BJ) single points on 5 structures in our DFT code, with a search for lower electronic states (144 atoms): 128 s on one H200.", "r²SCAN+rVV10 force constants by finite differences in our DFT code, 6 runs (144 atoms): 1,141 to 1,436 s each on 16 vCPUs (AMD EPYC)."]}